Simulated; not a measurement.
{"formula": "Gd2O2BrCl", "space_group": "P4mm", "property": "magnetic ordering temperature, exchange couplings and magnons", "method": {"name": "r²SCAN+rVV10 fit to collinear orders' energies, with a classical Monte Carlo", "program": "The DFT code and UppASD 6.0.2", "known_error": "Our tests had too few crystals with such spins to give its error."}, "notes": ["These values belong to the calculated collinear order, which may well not be the real one, and another order would have others.", "The couplings are from the energies of collinear orders, with the relaxed crystal held. 16 runs were made, in cells of up to 24 atoms. The k-meshes have 24 to 72 points.", "The model leaves out anisotropy, which can hold a collinear order against a small gain.", "The Curie–Weiss temperature is much rougher than an ordering temperature, and can have the wrong sign where couplings compete.", "A coupling's neighbours are the number of such pairs that an atom of its first site has, on average.", "With the same couplings, quantum spins S would have mean-field and Curie–Weiss temperatures (S + 1)/S times as large as these classical ones.", "The model leaves out the spins' dipolar energy, which matters where they order at a few kelvin.", "An element's sites are numbered as they come in the structure.", "The remaining notes are on the crystal's structure and ground state.", "The gap in r²SCAN+rVV10 is typically 20 to 30% too narrow, by our tests.", "r²SCAN+rVV10 can choose the wrong magnetic order, or give one to a crystal that really has none."], "caution": "Some of these results are doubtful; see the notes after them.", "structure": {"cell": {"a": 3.906, "c": 7.246}, "sites": [["Gd", "1a", 0, 0, 0], ["Gd", "1b", 0.5, 0.5, 0.3192], ["O", "2c", 0.5, 0, 0.1623], ["Br", "1a", 0, 0, 0.5351], ["Cl", "1b", 0.5, 0.5, 0.8181]], "relaxed_in": "r²SCAN+rVV10", "starting_structure": "a calculated one from the Open Quantum Materials Database"}, "values": {"curie_temperature_K": null, "mean_field_temperature_K": null, "curie_weiss_temperature_K": -23, "model_keeps_the_order": false, "magnon_bandwidth_meV": null, "mean_spins_with_what_they_induce_μB": {"Gd1": 7.0, "Gd2": 7.0}, "chief_couplings": [{"pair": "Gd1–Gd2", "distance_Å": 3.6, "neighbours": 4, "spins": "opposed", "J_meV": -1.14}, {"pair": "Gd1–Gd2", "distance_Å": 5.65, "neighbours": 4, "spins": "opposed", "J_meV": 0.03}, {"pair": "Gd1–Gd2", "distance_Å": 6.59, "neighbours": 8, "spins": "opposed", "J_meV": 0.0}, {"pair": "Gd1–Gd1", "distance_Å": 3.91, "neighbours": 4, "spins": "parallel", "J_meV": -0.32}, {"pair": "Gd1–Gd1", "distance_Å": 5.52, "neighbours": 4, "spins": "parallel", "J_meV": -0.01}, {"pair": "Gd2–Gd2", "distance_Å": 3.91, "neighbours": 4, "spins": "parallel", "J_meV": -0.41}, {"pair": "Gd2–Gd2", "distance_Å": 5.52, "neighbours": 4, "spins": "parallel", "J_meV": -0.02}]}, "ground_state": {"method": "r²SCAN+rVV10", "program": "dft", "energy_above_hull_meV_per_atom": 9, "magnetic_order": "ferrimagnetic"}, "notes_on_the_results": {"notes": ["They are fitted to E = −Σ J e·e over pairs of unit vectors, so a positive J favours parallel spins. There are 7 couplings, out to 6.6 Å, which take in those of longer bonds. The fit misses the energies by 0.01 meV per spin, where those energies span 4.7 meV per spin. One of the orders lies 0.11 meV per spin below the calculated order.", "All of one atom's couplings add up to: Gd1 +3.11, Gd2 +2.72 meV. In such a sum each counts as positive where it favours this order. In the model, parallel spins lie 4.4 meV per spin above this order, with the structure held.", "Cooled in UppASD, the model ends in another collinear order, 0.11 meV per spin below this order. That gain is 7.1% of the cooled state's energy. In that state the Gd1–Gd2 pairs at 5.65 Å that are opposed in this order have a mean cosine of +1.00.", "In a classical Monte Carlo (UppASD) the cooled state orders at 5.1 K, against 12 K in mean field. Since that state isn't the collinear order that was calculated, neither of its temperatures is given as a value.", "The remaining notes are on the crystal's structure and ground state.", "The crystal's strongest bonds, judged by their lengths, formed layers before its relaxation, and now form a three-dimensional network.", "Its opposed Gd moments are equal, as in an antiferromagnet, and it counts as ferrimagnetic only because no symmetry relates their sites."]}, "run_times": {"this_property": ["r²SCAN+rVV10 single point, 16 runs (spin-polarised): from 10 s (6 atoms, 72 k-points) to 50 s (24 atoms, 24 k-points) on 4 vCPUs (Intel Xeon), summing to 7.7 min.", "UppASD, classical Heisenberg Monte Carlo temperature scan with the model's ground state (2 spins and 24 couplings per cell, supercells of some thousands of spins): 37 s on 16 vCPUs (AMD EPYC).", "Together these used 40 vCPU-minutes."]}}